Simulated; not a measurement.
{"formula": "C18H12Br5Fe2N6S6", "space_group": "R3", "property": "magnetic ordering temperature, exchange couplings and magnons", "method": {"name": "r²SCAN+rVV10 fit to collinear orders' energies, with a classical Monte Carlo", "program": "The DFT code and UppASD 6.0.2", "known_error": "On insulators in our tests, it came within a quarter of the measured ordering temperature for 8 of 17, and was mostly too high."}, "notes": ["These values belong to the calculated collinear order, which may well not be the real one, and another order would have others.", "The couplings are from the energies of collinear orders, with the relaxed crystal held. 6 runs were made, in cells of up to 98 atoms. The k-meshes have 16 to 18 points.", "An element's sites are numbered as they come in the structure.", "The remaining notes are on the crystal's structure and ground state.", "Without a U, the gap in r²SCAN+rVV10 of a compound with moments on an open d shell can be several times too narrow.", "r²SCAN+rVV10 can choose the wrong magnetic order, or give one to a crystal that really has none."], "caution": "The crystal's structure or ground state is in some doubt; see the notes after the results.", "values": {"curie_temperature_K": null}, "structure": {"cell": {"a": 11.999, "c": 17.601}, "sites": [["Fe", "3a", 0, 0, 0.0009], ["Fe", "3a", 0, 0, 0.3571], ["C", "9b", 0.0038, 0.1733, 0.4819], ["C", "9b", 0.0446, 0.7085, 0.2706], ["C", "9b", 0.055, 0.8045, 0.3171], ["C", "9b", 0.066, 0.5402, 0.0527], ["C", "9b", 0.1702, 0.3745, 0.4276], ["C", "9b", 0.195, 0.1126, 0.232], ["N", "9b", 0.0449, 0.1531, 0.4171], ["N", "9b", 0.1417, 0.1233, 0.2948], ["H", "9b", 0.0145, 0.7728, 0.6104], ["H", "9b", 0.165, 0.0671, 0.5174], ["H", "9b", 0.1665, 0.0228, 0.2032], ["H", "9b", 0.1929, 0.098, 0.7474], ["S", "9b", 0.0019, 0.4146, 0.1751], ["S", "9b", 0.0779, 0.7243, 0.864], ["Br", "3a", 0, 0, 0.6458], ["Br", "3a", 0, 0, 0.8677], ["Br", "9b", 0.0399, 0.2021, 0.0426]], "relaxed_in": "r²SCAN+rVV10", "starting_structure": "a measured one from the Crystallography Open Database"}, "ground_state": {"method": "r²SCAN+rVV10", "program": "dft", "energy_above_hull_meV_per_atom": 238, "magnetic_order": "ferromagnetic", "kind_of_order_is_decided_in_this_method": false}, "notes_on_the_results": {"notes": ["They are fitted to E = −Σ J e·e over pairs of unit vectors, so a positive J favours parallel spins. There is 1 coupling, out to 9.1 Å, which takes in those of longer bonds. The fit misses the energies by 0.00 meV per spin, where those energies span 0.01 meV per spin. The spins are Fe1 5.0 μB, by the orders' net moments.", "No coupling reaches 0.01 meV, so its spins are as good as free, and there are no values.", "The remaining notes are on the crystal's structure and ground state.", "The magnetic order is undecided, since the lowest states are too close to rank with confidence. The spins lie 9.1 Å or more apart and hardly couple, so they would be paramagnetic at all but the lowest temperatures."]}, "run_times": {"this_property": ["r²SCAN+rVV10 single point, 6 runs (98 atoms, spin-polarised): from 21 s to 1.7 min (both of those: 16 k-points) on 16 vCPUs, summing to 6.4 min."]}}